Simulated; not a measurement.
{"formula": "CuAlTeS", "space_group": "Cc", "property": "point defect", "of": {"defect": "Cu vacancy"}, "method": {"name": "HSE06 supercell at one k-point, with the atoms held where r²SCAN left them after a search in PBEsol, and corrected for its size", "program": "VASP 6.6.1, with our DFT code for the band gap and the permittivities, and pydefect 0.10.1 for the correction"}, "notes": ["Charges from +1 to −1 were calculated, in a supercell of 48 atoms whose images lie 10.5 Å apart. There, at one mean-value k-point, away from Γ, VASP relaxed six defect structures with PBEsol, and then, with r²SCAN, the best at each charge that the defect held. A relaxation stops, often at its first step in the second functional, once it is predicted to gain under 4 meV more in the first or 8 meV in the second, and that gain is counted. One that runs out of steps may have up to 50 meV left. The size correction (after Kumagai and Oba) uses a static permittivity of 9.3 to 9.8 by axis.", "The remaining notes are on the crystal's structure and ground state.", "r²SCAN puts Cu's and Ag's filled d levels too high, so such a compound's gap is typically 0.6 to 1.1 eV too narrow, and can close."], "caution": "Some of these results are doubtful; see the notes after them.", "values": {"host_band_gap_eV": 2.48, "stable_charges": [0, -1], "transition_levels": [{"charges": "0/-1", "above_valence_band_eV": 0.07, "below_conduction_band_eV": 2.41, "kind": "shallow acceptor"}]}, "structure": {"cell": {"a": 8.003, "b": 8.001, "c": 6.83, "beta": 124.73}, "sites": [["Cu", "4a", 0, 0.1511, 0], ["Al", "4a", 0.0449, 0.3941, 0.4986], ["Te", "4a", 0.148, 0.121, 0.7497], ["S", "4a", 0.15, 0.3788, 0.249]], "relaxed_in": "r²SCAN", "starting_structure": "a calculated one from the Open Quantum Materials Database"}, "ground_state": {"method": "r²SCAN", "program": "our DFT code", "energy_above_hull_meV_per_atom": 45, "magnetic_order": "none"}, "notes_on_the_results": {"notes": ["VASP then ran HSE06 on two of the defect's structures and on the perfect cell, with the atoms held. Those are the states that were stable in r²SCAN or might become so, and the hybrid hasn't tested any other charge. The valence-band top is the perfect cell's highest level, moved by r²SCAN's step from its k-point to the true top, and the gap of 2.5 eV is HSE06's by our DFT code. These values leave out spin–orbit coupling, which narrows the ground state's gap by 0.02 eV.", "As the Fermi level rises through the gap, the defect's charge goes from 0 to −1. (0/−1) is shallow: no deeper state of its hole was found, and a hydrogen-like model with a calculated band mass of 0.49 free-electron masses binds it by roughly 0.075 eV. No positive state was found to be stable in the gap.", "Counting from the valence-band top, the study from r²SCAN's energies, in the same gap, has (0/−1) shallow, about 0.075 eV from the valence-band top by a hydrogen-like model.", "At a charge of −1, its 2 nearest S (at first 2.31 Å away) move about 0.05 Å outwards, and its 2 nearest Te (at first 2.59 Å away) move about 0.15 Å inwards.", "In HSE06 some of the charge is in a band at a charge of 0, so that state is left out.", "These further numbers aren't settled. A state at a charge of 0 isn't counted, since some of the charge is in a band. If it is counted, then by HSE06's own states, at 0 and −1, (0/−1) lies 0.07 eV above the valence-band top. The energy of so spread a hole depends on the cell. At its one k-point, the perfect crystal's highest filled level lies 0.22 eV below the valence-band top, and the hole gains up to 0.12 eV by exchange with itself.", "A shallow level's depth isn't the hybrid's own, since the model takes its mass and permittivity from the study in r²SCAN. HSE06 often makes so wide a gap too narrow, by a few tenths of an eV or, in the widest, by over 2 eV, so levels may lie further from one edge or both than is given, and one just inside the true gap may be missed."], "on_the_method": {"known_error": "This sort of defect wasn't checked systematically, but donors' levels deeper than 0.1 eV were 0.3 eV from measured ones on average, and anion vacancies' 0.5 eV."}}, "run_times": {"this_property": ["Our DFT code, r²SCAN single point (8 atoms, 60 k-points): 6 s on 4 vCPUs (AMD EPYC 9R45).", "Our DFT code, HSE06 single point with band energies (8 atoms, 60 k-points, bands at 2 k-points): 96 s on 16 vCPUs (Intel Xeon).", "Our DFT code, r²SCAN single point with band energies (8 atoms, 5×5×5 k-mesh, bands at 4 k-points): 8 s on 4 vCPUs (AMD EPYC 9R45).", "Our DFT code, r²SCAN DFPT Γ-point phonons, permittivity and Born charges with their ground state (8 atoms, 80 k-points, 288-point k-mesh for the density and further k-points of its own for the field's response): 86 s on 16 vCPUs (AMD EPYC).", "pydefect, finite-size charge corrections, 6 runs: 2 s each on 4 vCPUs (AMD EPYC), summing to 12 s.", "Its runs, timed or not, include those on the perfect crystal, and the semilocal search for the defect's structures."]}}